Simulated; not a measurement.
{"formula": "MnFe2Se4", "space_group": "C2/m", "property": "orbital make-up of the electronic states", "method": {"name": "r²SCAN, with Löwdin's projections of the states", "program": "our DFT code", "known_error": "In our tests on 61 crystals, our DFT code and VASP agreed within 0.05 eV on a centre and 1 point on a share nine times in ten, but another choice of orbitals often changes a share by 10 to 60% of itself, and typically moves a centre by 0.1 eV, or by 0.3 for an early metal's d and 0.7 for a metal's p."}, "notes": ["Our DFT code projects the states on free atoms' orbitals, made orthogonal by Löwdin's method, and our own script averages over energy, so counts and shares are approximate.", "A shell's centre is the mean energy of the middle 80% of its filled states, over all its element's atoms, and its marks are the means around their 10% and 90% points. Its count includes its share of the bonds, so a formally empty shell has one too.", "Energies are from the Fermi level, and states are counted down to −12 eV, or −17 for Se 4p. A shell may have gaps between its marks, so its centre is a mean and needn't be a level. Weight in a distant band can pull a mark far out, and the centre too.", "Densities of states are of both spins, and are converged to about 5%, except beside narrow peaks and in dips. Those at the Fermi level are averaged over about 0.1 eV, so beside a steep edge they take in its tail.", "The rest of the states lies in shells that aren't named, such as most elements' outer s, or in no orbital, as between the atoms. Most metals' empty p shells aren't projected on, so their neighbours' counts and shares take in part of that weight.", "These states are calculated without spin–orbit coupling, which would split Se 4p.", "The remaining notes are on the crystal's structure and ground state.", "r²SCAN can give a metal moments that are too large, or that the real one lacks, and can choose the wrong order."], "caution": "The crystal's structure or ground state is in some doubt; see the notes after the results.", "values": {"filled_shells": {"Mn 3d": {"electrons_per_atom": 5.4, "centre_eV": -3.35, "lower_mark_eV": -4.7, "upper_mark_eV": -1.4}, "Fe 3d": {"electrons_per_atom": 6.3, "centre_eV": -4.11, "lower_mark_eV": -5.5, "upper_mark_eV": -1.3}, "Se 4p": {"electrons_per_atom": 4.7, "centre_eV": -3.35, "lower_mark_eV": -5.6, "upper_mark_eV": -1.1}}, "states_at_the_fermi_level_per_eV_per_atom": 0.11, "mean_states_per_eV_per_atom_in_ranges_from_the_fermi_level": {"−1.5 to 0 eV": 0.46, "−0.3 to 0 eV": 0.17, "0 to 0.3 eV": 0.67, "0 to 1.5 eV": 0.84}, "shares_at_the_fermi_level_percent": {"Fe 3d": 63, "Se 4p": 29, "Mn 3d": 3, "the rest": 5}, "states_at_the_fermi_level_per_eV_per_atom_of_its_element": {"Mn 3d": 0.025, "Fe 3d": 0.24, "Se 4p": 0.054}}, "structure": {"cell": {"a": 13.707, "b": 3.466, "c": 7.02, "beta": 116.25}, "sites": [["Mn", "2a", 0, 0, 0], ["Fe", "4i", 0.2302, 0, 0.157], ["Se", "4i", 0.127, 0, 0.7799], ["Se", "4i", 0.3703, 0, 0.7329]], "relaxed_in": "r²SCAN", "starting_structure": "a calculated one from the Alexandria database"}, "ground_state": {"method": "r²SCAN", "program": "our DFT code", "energy_above_hull_meV_per_atom": 81, "magnetic_order": "antiferromagnetic"}, "notes_on_the_results": {"notes": ["Within 1.5 eV of the Fermi level the density of states, per eV and atom and averaged over about 0.1 eV, is highest (1.50) at +0.95 eV. It stays above half of that from +0.58 to +1.18 eV. Within 1.5 eV of the Fermi level it is lowest (0.098) at −0.05 eV.", "The remaining notes are on the crystal's structure and ground state.", "The ground state's bands, in r²SCAN, touch or overlap only slightly, and that functional can close a real gap."]}, "run_times": {"this_property": ["Our DFT code, r²SCAN single point with density of states (14 atoms, 150 k-points, 1,140-point k-mesh for the density of states, spin-polarised): 3.0 min on 16 vCPUs (Intel Xeon)."]}}